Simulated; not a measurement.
{"formula": "Sc4HfZr3", "space_group": "Pmn2_1", "property": "plasma frequency and Fermi velocity", "method": {"name": "r²SCAN", "program": "The DFT code and BoltzTraP2 26.3.1", "known_error": "In our tests on 28 metals, its plasma frequencies missed the measured ones by 13% in the median and were mostly too high, most of all in the magnets Fe and FeSn, at 1.7 and 2.6 times the measured."}, "notes": ["BoltzTraP2 interpolated the bands from 1680 irreducible k-points. The sums over the Fermi surface are at 300 K, without spin–orbit coupling. The plasma frequency is Drude's, unscreened. All electrons are taken to have one mean free path λ, which isn't calculated. Correlations that make electrons heavier are left out."], "values": {"plasma_frequency_eV": 2.3, "rms_fermi_velocity_1e5_m_per_s": 1.98, "resistivity_times_mean_free_path_1e-16_ohm_m2": 19.8, "lowest_plasma_frequency_eV": 2.27, "highest_plasma_frequency_eV": 2.35, "resistivity_times_mean_free_path_along_best_axis_1e-16_ohm_m2": 18.8, "resistivity_times_mean_free_path_along_worst_axis_1e-16_ohm_m2": 20.8}, "structure": {"cell": {"a": 10.221, "b": 6.636, "c": 5.625}, "sites": [["Sc", "2a", 0, 0.1317, 0], ["Sc", "2a", 0, 0.8665, 0.4971], ["Sc", "4b", 0.2486, 0.8677, 0.8524], ["Hf", "2a", 0, 0.6162, 0.0116], ["Zr", "2a", 0, 0.3832, 0.5109], ["Zr", "4b", 0.2498, 0.3845, 0.8369]], "relaxed_in": "r²SCAN", "starting_structure": "a calculated one from the Alexandria database"}, "ground_state": {"method": "r²SCAN", "program": "dft", "energy_above_hull_meV_per_atom": 28, "magnetic_order": "none"}, "notes_on_the_results": {"notes": ["The plasma frequency is 2.35 eV along c, 2.27 along a and 2.27 along b, with a root mean square of 2.30. On their own k-mesh, these sums have 1.24 states per eV and atom at the Fermi level.", "The resistivity times λ is 18.8 × 10⁻¹⁶ Ω m² along c, 19.8 along b and 20.8 along a, with a harmonic mean of 19.8."]}, "run_times": {"this_property": ["r²SCAN single point with band energies, 10 runs (16 atoms, 120 k-points): from 27 s (bands at 42 k-points) to 2.0 min (bands at 840 k-points) on 16 vCPUs (AMD EPYC), summing to 13 min.", "BoltzTraP2, band interpolation and Boltzmann transport, 5 runs (16 atoms): from 3 s (14 bands, 42 irreducible k-points) to 21 s (16 bands, 1,680 irreducible k-points) on 4 vCPUs (AMD EPYC), summing to 37 s.", "Together these used 3.5 vCPU-hours."]}}